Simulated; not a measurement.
{"formula": "Ti3Au4Zn2", "space_group": "C2/m", "property": "relaxed structure and formation energy", "method": {"name": "r²SCAN", "program": "our DFT code", "known_error": "On alloys and other crystals with few anions or none in our tests, it missed measured formation enthalpies by 0.05 eV per atom and volumes by 1.5% on average. Its competing phases and elements may have used any of our builds. Put on one zero, their energies agreed within 0.13 meV per atom in nine of ten, but about one magnetic run in fifty ended in another state."}, "notes": ["A learned potential took the relaxation's first steps, and DFT finished it. No distortion of lower symmetry was looked for, except any that an order of spins or orbitals brings, so the crystal may be unstable against one.", "The values with spin–orbit coupling rest on a further run, with no atom moved and the spins started along c. All the others leave it out. In our tests on six compounds, our DFT code and VASP differed by 0.01 eV per atom on average in the coupling's effect on the formation energy.", "The hull is built from a list of measured and predicted phases of these elements, in the same method. Most of those were relaxed by a learned potential and then loosely by DFT, which in a few left the potential's cell as it was.", "In our tests the cohesive energies of 22 transition metals missed by 0.4 eV per atom on average, and a compound carries its elements' errors in proportion.", "The states at the Fermi level are averaged over about 0.1 eV.", "A label such as Ti1 counts that element's sites, in the structure's order.", "The formation energy is relative to ω-Ti (lower in r²SCAN than its usual form), fcc Au and hcp Zn.", "Our list of phases has no other structure of this formula, so none was compared.", "r²SCAN can give a metal moments that are too large, or that the real one lacks, and can choose the wrong order."], "structure": {"cell": {"a": 8.408, "b": 4.23, "c": 8.374, "beta": 99.69}, "sites": [["Ti", "2a", 0, 0, 0], ["Ti", "4i", 0.3343, 0, 0.4367], ["Au", "4i", 0.0081, 0, 0.3318], ["Au", "4i", 0.3356, 0, 0.1028], ["Zn", "4i", 0.3298, 0, 0.7736]], "relaxed_in": "r²SCAN", "before_relaxation": {"source": "a calculated one from the Alexandria database", "space_group": "C2/m", "cell": {"a": 8.72, "b": 4.175, "c": 8.456, "beta": 102.41}, "sites": [["Ti", "2a", 0, 0, 0], ["Ti", "4i", 0.3354, 0, 0.4388], ["Au", "4i", 0.0123, 0, 0.3339], ["Au", "4i", 0.3356, 0, 0.106], ["Zn", "4i", 0.3272, 0, 0.7736]]}}, "values": {"formation_energy_eV_per_atom": -0.35, "energy_above_hull_meV_per_atom": 80, "cohesive_energy_eV_per_atom": 3.76, "band_gap_eV": 0.0, "states_at_fermi_level_per_eV_per_atom": 0.49, "unenhanced_sommerfeld_coefficient_mJ_per_K2_per_mol_of_atoms": 1.16, "density_g_per_cm3": 12.01, "volume_Å3_per_atom": 16.31, "magnetic_order": "antiferromagnetic", "kind_of_order_is_decided_in_this_method": true, "net_moment_μB_per_formula_unit": 0.0, "formation_energy_with_spin_orbit_eV_per_atom": -0.376, "band_gap_with_spin_orbit_eV": 0.0, "states_at_fermi_level_with_spin_orbit_per_eV_per_atom": 0.5, "dimensions_of_bonding": 3, "is_polar": false, "nearest_neighbours_Å": {"Au–Zn": 2.74, "Ti–Au": 2.74}, "neighbours": {"Ti1": "8 Au (4 at 2.74, 2 at 2.77 and 2 at 2.81 Å) and 4 Zn at 3.03 Å [cuboctahedron]", "Ti2": "6 Au (1 at 2.74, 3 at 2.80 and 2 at 3.02 Å), 3 Ti (1 at 2.81 and 2 at 2.85 Å) and 3 Zn (1 at 2.83 and 2 at 2.94 Å) [cuboctahedron]", "Au1": "6 Ti at 2.74 to 3.02 Å, 3 Zn (2 at 2.74 and 1 at 2.83 Å) and 3 Au (1 at 2.84 and 2 at 3.05 Å) [cuboctahedron]", "Au2": "4 Ti (2 at 2.74, 1 at 2.80 and 1 at 2.81 Å), 4 Zn (1 at 2.75, 2 at 2.82 and 1 at 2.83 Å) and 4 Au (2 at 2.95 and 2 at 3.05 Å)", "Zn": "7 Au at 2.74 to 2.83 Å and 5 Ti (1 at 2.83, 2 at 2.94 and 2 at 3.03 Å) [cuboctahedron]"}, "lowest_mixture_of_other_formulas": [{"formula": "TiAuZn", "space_group": "P6_3/mmc", "share_of_atoms": 0.667, "formation_energy_eV_per_atom": -0.401, "structure_is_by_analogy": true}, {"formula": "TiAu2", "space_group": "Cmcm", "share_of_atoms": 0.333, "formation_energy_eV_per_atom": -0.489, "structure_is_from": "our own calculations"}], "energy_above_that_mixture_meV_per_atom": 80}, "run_times": {"relaxation_and_ground_state": ["The learned potential PET-MAD, first guess at the structure, which DFT may not use (9 atoms): 15 s on 4 vCPUs (Intel Xeon).", "Our DFT code, r²SCAN single point, 2 runs (9 atoms): 14 s (72 k-points, spin-polarised) and 16 s (300 k-points, light settings) on 4 vCPUs (Intel Xeon).", "Our DFT code, r²SCAN single point, 17 runs (spin-polarised): from 6 s (9 atoms, 300 k-points, light settings) to 67 s (36 atoms, 120 k-points, light settings) on 16 vCPUs, summing to 6.6 min.", "Our DFT code, r²SCAN relaxation (9 atoms, 288 k-points, spin-polarised, 8 steps): 34 s on 16 vCPUs (AMD EPYC).", "Our DFT code, r²SCAN single point (18 atoms, 162 k-points, spin-polarised, light settings): 84 s on 16 vCPUs (AMD EPYC).", "Our DFT code, r²SCAN single point with band energies (18 atoms, 392 k-points, bands at 215 k-points, spin-polarised): 2.6 min on 16 vCPUs (Intel Xeon).", "Our DFT code, r²SCAN single point with density of states (18 atoms, 98 k-points, 784-point k-mesh for the density of states, spin-polarised): 34 s on 16 vCPUs (AMD EPYC).", "Our DFT code, r²SCAN+SOC single point with density of states (18 atoms, 98 k-points, 784-point k-mesh for the density of states): 2.8 min on 16 vCPUs (AMD EPYC).", "Together these used 3.9 vCPU-hours."]}}